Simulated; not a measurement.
{"formula": "Ba4IrAg", "space_group": "C2/c", "property": "electric field gradients and quadrupole couplings", "method": {"name": "r²SCAN", "program": "dft", "known_error": "These runs use's own PAW data, which differ from the ground state's."}, "notes": ["The gradients are for atoms at rest. Vzz is the tensor's principal value of largest size. A coupling is the size of eQVzz/h, for the isotope's tabulated quadrupole moment Q (Stone, IAEA, INDC(NDS)-0833, 2021). A site's number counts its element's sites in the structure's order.", "Spin–orbit coupling is left out, which can move the gradients at and beside Ir. In our tests it moved some heavy elements' by next to nothing, and Bi's in Bi₂Se₃ by over half."], "caution": "Some of these results are doubtful; see the notes after them.", "structure": {"cell": {"a": 10.238, "b": 16.432, "c": 7.79, "beta": 128.11}, "sites": [["Ba", "8f", 0.166, 0.2112, 0.174], ["Ba", "8f", 0.2359, 0.0354, 0.7287], ["Ir", "4e", 0, 0.0901, 0.25], ["Ag", "4e", 0, 0.6262, 0.25]], "relaxed_in": "r²SCAN", "starting_structure": "a calculated one from the Alexandria database"}, "values": {"sites": {"Ba1": {"Vzz_1e21_V_per_m2": 4.83, "asymmetry": 0.08, "isotope": "137Ba", "quadrupole_coupling_size_MHz": 27.6, "highest_NQR_line_MHz": 13.8}, "Ba2": {"Vzz_1e21_V_per_m2": 3.7, "asymmetry": 0.34, "isotope": "137Ba", "quadrupole_coupling_size_MHz": 21.1, "highest_NQR_line_MHz": 10.8}, "Ir": {"Vzz_1e21_V_per_m2": 6.27, "asymmetry": 0.41, "Vzz_axis": "at 46° to its shortest bond (to Ba)", "isotope": "191Ir", "quadrupole_coupling_size_MHz": 124, "highest_NQR_line_MHz": 63.6}, "Ag": {"Vzz_1e21_V_per_m2": 2.44, "asymmetry": 0.27}}}, "ground_state": {"method": "r²SCAN", "program": "dft", "energy_above_hull_meV_per_atom": 38, "magnetic_order": "none"}, "notes_on_the_results": {"notes": ["By Löwdin's projections in the DFT code, Ir's d orbitals hold 8.33 electrons, and dxy + dx²−y² − (dxz + dyz)/2 − dz² is 0.00, with z along the axis of Vzz. These counts move charge from anions to cations, so they compare only between sites with like neighbours, and to about 0.03 electron. A positive imbalance makes Vzz more positive, but uneven p orbitals, which aren't counted, often outweigh it.", "The gradient at Ir is less sure than the known error says.", "At Ba1, Ba2 and Ag, a coarser mesh of k-points may change the gradient by up to a quarter, or by 0.04 × 10²¹ V/m² where it is small."]}, "run_times": {"this_property": ["r²SCAN single point with electric field gradients (12 atoms, 384 k-points): 1.9 min on 4 vCPUs (Intel Xeon).", "r²SCAN single point with electric field gradients on a coarser k-mesh as a check (12 atoms, 168 k-points): 79 s on 4 vCPUs (Intel Xeon).", "r²SCAN single point (12 atoms, 168 k-points): 26 s on 16 vCPUs (AMD EPYC).", "Together these used 20 vCPU-minutes."]}}